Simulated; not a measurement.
{"material": "β-Al₁.₂₅In₀.₂₅Ga₀.₅O₃/β-Ga₂O₃ on β-Al₁.₂₅In₀.₂₅Ga₀.₅O₃(010)", "family": "junctions of β-Ga₂O₃'s alloys", "design": {"substrate": "beta-Al1.25In0.25Ga0.5O3", "face": "010", "first": "beta-Al1.25In0.25Ga0.5O3", "second": "beta-Ga2O3"}, "junction": "β-Al₁.₂₅In₀.₂₅Ga₀.₅O₃/β-Ga₂O₃ on β-Al₁.₂₅In₀.₂₅Ga₀.₅O₃(010)", "structure": "β-gallia", "substrate": "β-Al₁.₂₅In₀.₂₅Ga₀.₅O₃", "face": "(010)", "method": {"program": "dft", "version": "0.2.0 for most permittivities and relaxations of superlattices", "settings": "PAW at 520 eV. Each layer is relaxed in r²SCAN as a strained bulk crystal. Its band edges are those of a dielectric-dependent hybrid, which is PBE0 with its share of exact exchange set once to the inverse of the layer's electronic permittivity in r²SCAN. r²SCAN adds the shifts from a finer k-mesh and from spin–orbit coupling. The potentials at the atoms of an r²SCAN superlattice line up the two layers, whose middles are held while the interfaces relax, and the barriers are the mean of its two interfaces'."}, "check_against_measurements": {"summary": "The barrier for electrons was compared with 10 measured junctions of β-(Al,Ga)₂O₃ on β-Ga₂O₃ (Bhuiyan et al., 2020, 2021 and 2023; Wakabayashi et al., 2018), each a valence offset from photoemission plus measured gaps, with up to 52% Al, which was rounded to eighths. Its mean error was 0.07 eV in a value and 0.12 eV in a change between two junctions, but nine of the ten come from one laboratory and are uncertain by 0.15 to 0.2 eV, and four are on (100), which isn't offered here since its calculated value depends by up to 0.2 eV on where the alloy's cell is cut. The barrier for holes, on which the type of alignment rests, failed its check, and the face's effect, alloys with In or more Al, other substrates and the gaps are unchecked.", "properties": {"barrier for electrons": {"bar": "met", "least_change_taken_as_resolved": "0.2 eV"}}, "failed": {"barrier for holes": "an error in a change of 0.133 eV, against a bar of 0.06 and 0.125 for predicting no change"}}, "warnings": "An alloy is one small ordered cell, the interfaces are undoped, and the atoms don't vibrate. Whether a layer could be grown, or would relax its strain, separate or take another structure, is untested.", "definitions": "The barrier for electrons is the second layer's conduction edge less the first's, and that for holes is the first's valence edge less the second's. Of the four methods, the last is the result, and the only one that the check against measurements speaks of. The substrate only sets the lattice in the plane. Strain is positive under tension, against a lattice that in an alloy is interpolated linearly between calculated ones.", "barriers_from_the_first_layer_into_the_second_eV": {"r²SCAN": {"electrons": -0.693, "holes": 0.159}, "HSE06": {"electrons": -0.611, "holes": 0.129}, "dielectric-dependent hybrid": {"electrons": -0.747, "holes": -0.133}, "that hybrid with spin–orbit coupling": {"electrons": -0.747, "holes": -0.133}}, "calculated_alignment": "straddling (type I)", "layers": [{"material": "β-Al₁.₂₅In₀.₂₅Ga₀.₅O₃", "is_an_ordered_model_of_an_alloy": true, "strains_along_the_cell_vectors_in_the_plane_percent": [0.0, 0.0], "principal_strains_in_the_plane_percent": [-0.0, 0.0], "strain_along_the_growth_percent": -0.13, "mean_bonds_A": {"In–O": 2.125, "Al–O": 1.948, "Al–O in tetrahedra": 1.781, "Ga–O in tetrahedra": 1.836}, "electronic_permittivity_r2scan": 3.3, "share_of_exact_exchange": 0.303, "orbitals_of_the_edges_r2scan": {"valence": {"O 2p": 0.978, "Al 3p": 0.013}, "conduction": {"O 2s": 0.278, "O 2p": 0.116, "In 5s": 0.177, "In 5p": 0.007, "Al 3s": 0.151, "Al 3p": 0.015, "Ga 4s": 0.252}}, "gap_eV": {"r²SCAN": 3.652, "HSE06": 4.751, "dielectric-dependent hybrid": 6.031, "that hybrid with spin–orbit coupling": 6.031}, "structure_before_relaxing_A": {"symbols": ["O", "O", "O", "O", "O", "O", "O", "O", "O", "O", "O", "O", "In", "Al", "Al", "Al", "Al", "Al", "Ga", "Ga"], "cell": [[5.743, 0.0, 0.0], [-2.832424, 11.822437, 0.0], [0.0, 0.0, 3.005]], "positions": [[0.16438, 1.950702, 0.0], [2.7433, 2.045282, 0.0], [0.071068, 5.863929, 0.0], [2.839507, 5.958508, 0.0], [0.167276, 9.777156, 0.0], [2.746196, 9.871735, 0.0], [4.255719, 0.04729, 1.5025], [1.583488, 3.865937, 1.5025], [4.162408, 3.960516, 1.5025], [-1.251832, 7.861921, 1.5025], [1.327087, 7.9565, 1.5025], [-1.345144, 11.775147, 1.5025], [2.976674, 4.019629, 0.0], [-0.066098, 7.802809, 0.0], [1.350114, 1.89159, 1.5025], [1.560461, 9.930847, 1.5025], [4.310767, 1.064019, 0.0], [-1.400191, 10.758418, 0.0], [0.016021, 4.847199, 1.5025], [2.894555, 6.975238, 1.5025]]}, "structure_after_relaxing_A": {"symbols": ["O", "O", "O", "O", "O", "O", "O", "O", "O", "O", "O", "O", "In", "Al", "Al", "Al", "Al", "Al", "Ga", "Ga"], "cell": [[5.743, 0.0, 0.0], [-2.832424, 11.822437, 0.0], [0.0, 0.0, 3.001196]], "positions": [[0.130409, 1.702246, 0.0], [2.687288, 1.820152, 0.0], [0.13884, 6.031019, 0.0], [2.88595, 6.128973, 0.0], [0.145199, 9.82562, 0.0], [2.712962, 9.940873, 0.0], [4.229089, 0.012692, 1.500598], [1.436235, 3.706821, 1.500598], [4.357762, 3.91018, 1.500598], [-1.152271, 7.953292, 1.500598], [1.322707, 8.097132, 1.500598], [-1.391323, 11.657063, 1.500598], [2.949763, 3.999248, 0.0], [-0.001944, 7.915882, 0.0], [1.277611, 1.702987, 1.500598], [1.529037, 9.999212, 1.500598], [4.270187, 0.948864, 0.0], [-1.432675, 10.725604, 0.0], [0.06874, 4.96871, 1.500598], [2.94219, 7.177803, 1.500598]]}}, {"material": "β-Ga₂O₃", "is_an_ordered_model_of_an_alloy": false, "strains_along_the_cell_vectors_in_the_plane_percent": [-1.14, -0.79], "principal_strains_in_the_plane_percent": [-1.24, -0.54], "strain_along_the_growth_percent": 0.51, "mean_bonds_A": {"Ga–O": 1.991, "Ga–O in tetrahedra": 1.838}, "electronic_permittivity_r2scan": 3.75, "share_of_exact_exchange": 0.266, "orbitals_of_the_edges_r2scan": {"valence": {"O 2p": 0.985, "Ga 3d": 0.012}, "conduction": {"O 2s": 0.322, "O 2p": 0.011, "Ga 4s": 0.659, "Ga 4p": 0.008}}, "gap_eV": {"r²SCAN": 3.119, "HSE06": 4.269, "dielectric-dependent hybrid": 5.151, "that hybrid with spin–orbit coupling": 5.152}, "structure_before_relaxing_A": {"symbols": ["O", "O", "O", "O", "O", "O", "O", "O", "O", "O", "O", "O", "Ga", "Ga", "Ga", "Ga", "Ga", "Ga", "Ga", "Ga"], "cell": [[5.743, 0.0, 0.0], [-2.832424, 11.822437, 0.0], [0.0, 0.0, 3.055406]], "positions": [[0.16438, 1.950702, 0.0], [2.7433, 2.045282, 0.0], [0.071068, 5.863929, 0.0], [2.839507, 5.958508, 0.0], [0.167276, 9.777156, 0.0], [2.746196, 9.871735, 0.0], [4.255719, 0.04729, 1.527703], [1.583488, 3.865937, 1.527703], [4.162408, 3.960516, 1.527703], [-1.251832, 7.861921, 1.527703], [1.327087, 7.9565, 1.527703], [-1.345144, 11.775147, 1.527703], [2.976674, 4.019629, 0.0], [-0.066098, 7.802809, 0.0], [1.350114, 1.89159, 1.527703], [1.560461, 9.930847, 1.527703], [4.310767, 1.064019, 0.0], [-1.400191, 10.758418, 0.0], [0.016021, 4.847199, 1.527703], [2.894555, 6.975238, 1.527703]]}, "structure_after_relaxing_A": {"symbols": ["O", "O", "O", "O", "O", "O", "O", "O", "O", "O", "O", "O", "Ga", "Ga", "Ga", "Ga", "Ga", "Ga", "Ga", "Ga"], "cell": [[5.743, 0.0, 0.0], [-2.832424, 11.822437, 0.0], [0.0, 0.0, 3.054521]], "positions": [[0.15529, 1.954686, -0.0], [2.740696, 2.045046, -0.0], [0.059764, 5.873215, -0.0], [2.850812, 5.949222, 0.0], [0.16988, 9.777391, -0.0], [2.755286, 9.867751, -0.0], [4.267024, 0.038003, 1.527261], [1.586092, 3.866172, 1.527261], [4.171498, 3.956533, 1.527261], [-1.260922, 7.865904, 1.527261], [1.324483, 7.956265, 1.527261], [-1.356448, 11.784434, 1.527261], [2.977976, 4.025248, -0.0], [-0.0674, 7.797189, -0.0], [1.348812, 1.88597, 1.527261], [1.561763, 9.936467, 1.527261], [4.310057, 1.056648, -0.0], [-1.399482, 10.76579, -0.0], [0.016731, 4.854571, 1.527261], [2.893845, 6.967866, 1.527261]]}}], "superlattice": {"thicknesses_A": {"β-Al₁.₂₅In₀.₂₅Ga₀.₅O₃": 10.5, "β-Ga₂O₃": 10.7}, "atoms_held": [2, 5, 9, 12, 16, 19, 22, 25, 29, 32, 36, 39, 44, 47, 50, 53, 58, 61, 64, 67, 71, 74, 78, 81, 85, 88, 93, 96, 100, 103, 107, 110, 113, 116, 121, 124, 127, 130, 135, 138], "structure_before_relaxing_A": {"symbols": ["O", "O", "O", "O", "O", "O", "O", "O", "O", "O", "O", "O", "O", "O", "O", "O", "O", "O", "O", "O", "O", "O", "O", "O", "O", "O", "O", "O", "O", "O", "O", "O", "O", "O", "O", "O", "O", "O", "O", "O", "O", "O", "In", "In", "In", "In", "Al", "Al", "Al", "Al", "Al", "Al", "Al", "Al", "Al", "Al", "Al", "Al", "Al", "Al", "Al", "Al", "Al", "Ga", "Ga", "Ga", "Ga", "Ga", "Ga", "Ga", "O", "O", "O", "O", "O", "O", "O", "O", "O", "O", "O", "O", "O", "O", "O", "O", "O", "O", "O", "O", "O", "O", "O", "O", "O", "O", "O", "O", "O", "O", "O", "O", "O", "O", "O", "O", "O", "O", "O", "O", "O", "O", "Ga", "Ga", "Ga", "Ga", "Ga", "Ga", "Ga", "Ga", "Ga", "Ga", "Ga", "Ga", "Ga", "Ga", "Ga", "Ga", "Ga", "Ga", "Ga", "Ga", "Ga", "Ga", "Ga", "Ga", "Ga", "Ga", "Ga", "Ga"], "cell": [[5.743, 0.0, 0.0], [-2.832424, 11.822437, 0.0], [0.0, 0.0, 21.195009]], "positions": [[0.130409, 1.702246, 0.0], [0.130409, 1.702246, 3.001196], [0.130409, 1.702246, 6.002392], [0.130409, 1.702246, 9.003588], [2.687288, 1.820152, 3.001196], [2.687288, 1.820152, 6.002392], [2.687288, 1.820152, 9.003588], [0.13884, 6.031019, 0.0], [0.13884, 6.031019, 3.001196], [0.13884, 6.031019, 6.002392], [0.13884, 6.031019, 9.003588], [2.88595, 6.128973, 3.001196], [2.88595, 6.128973, 6.002392], [2.88595, 6.128973, 9.003588], [0.145199, 9.82562, 0.0], [0.145199, 9.82562, 3.001196], [0.145199, 9.82562, 6.002392], [0.145199, 9.82562, 9.003588], [2.712962, 9.940873, 3.001196], [2.712962, 9.940873, 6.002392], [2.712962, 9.940873, 9.003588], [4.229089, 0.012692, 1.500598], [4.229089, 0.012692, 4.501794], [4.229089, 0.012692, 7.50299], [1.436235, 3.706821, 1.500598], [1.436235, 3.706821, 4.501794], [1.436235, 3.706821, 7.50299], [1.436235, 3.706821, 10.504186], [4.357762, 3.91018, 1.500598], [4.357762, 3.91018, 4.501794], [4.357762, 3.91018, 7.50299], [-1.152271, 7.953292, 1.500598], [-1.152271, 7.953292, 4.501794], [-1.152271, 7.953292, 7.50299], [-1.152271, 7.953292, 10.504186], [1.322707, 8.097132, 1.500598], [1.322707, 8.097132, 4.501794], [1.322707, 8.097132, 7.50299], [-1.391323, 11.657063, 1.500598], [-1.391323, 11.657063, 4.501794], [-1.391323, 11.657063, 7.50299], [-1.391323, 11.657063, 10.504186], [2.949763, 3.999248, 0.0], [2.949763, 3.999248, 3.001196], [2.949763, 3.999248, 6.002392], [2.949763, 3.999248, 9.003588], [-0.001944, 7.915882, 3.001196], [-0.001944, 7.915882, 6.002392], [-0.001944, 7.915882, 9.003588], [1.277611, 1.702987, 1.500598], [1.277611, 1.702987, 4.501794], [1.277611, 1.702987, 7.50299], [1.529037, 9.999212, 1.500598], [1.529037, 9.999212, 4.501794], [1.529037, 9.999212, 7.50299], [1.529037, 9.999212, 10.504186], [4.270187, 0.948864, 0.0], [4.270187, 0.948864, 3.001196], [4.270187, 0.948864, 6.002392], [4.270187, 0.948864, 9.003588], [-1.432675, 10.725604, 3.001196], [-1.432675, 10.725604, 6.002392], [-1.432675, 10.725604, 9.003588], [0.06874, 4.96871, 1.500598], [0.06874, 4.96871, 4.501794], [0.06874, 4.96871, 7.50299], [2.94219, 7.177803, 1.500598], [2.94219, 7.177803, 4.501794], [2.94219, 7.177803, 7.50299], [2.94219, 7.177803, 10.504186], [0.15529, 1.954686, 12.031446], [0.15529, 1.954686, 15.085967], [0.15529, 1.954686, 18.140488], [2.740696, 2.045046, 12.031446], [2.740696, 2.045046, 15.085967], [2.740696, 2.045046, 18.140488], [2.740696, 2.045046, -0.0], [0.059764, 5.873215, 12.031446], [0.059764, 5.873215, 15.085967], [0.059764, 5.873215, 18.140488], [2.850812, 5.949222, 12.031446], [2.850812, 5.949222, 15.085967], [2.850812, 5.949222, 18.140488], [2.850812, 5.949222, -0.0], [0.16988, 9.777391, 12.031446], [0.16988, 9.777391, 15.085967], [0.16988, 9.777391, 18.140488], [2.755286, 9.867751, 12.031446], [2.755286, 9.867751, 15.085967], [2.755286, 9.867751, 18.140488], [2.755286, 9.867751, -0.0], [4.267024, 0.038003, 10.504186], [4.267024, 0.038003, 13.558707], [4.267024, 0.038003, 16.613228], [4.267024, 0.038003, 19.667749], [1.586092, 3.866172, 13.558707], [1.586092, 3.866172, 16.613228], [1.586092, 3.866172, 19.667749], [4.171498, 3.956533, 10.504186], [4.171498, 3.956533, 13.558707], [4.171498, 3.956533, 16.613228], [4.171498, 3.956533, 19.667749], [-1.260922, 7.865904, 13.558707], [-1.260922, 7.865904, 16.613228], [-1.260922, 7.865904, 19.667749], [1.324483, 7.956265, 10.504186], [1.324483, 7.956265, 13.558707], [1.324483, 7.956265, 16.613228], [1.324483, 7.956265, 19.667749], [-1.356448, 11.784434, 13.558707], [-1.356448, 11.784434, 16.613228], [-1.356448, 11.784434, 19.667749], [2.977976, 4.025248, 12.031446], [2.977976, 4.025248, 15.085967], [2.977976, 4.025248, 18.140488], [-0.0674, 7.797189, 12.031446], [-0.0674, 7.797189, 15.085967], [-0.0674, 7.797189, 18.140488], [-0.0674, 7.797189, -0.0], [1.348812, 1.88597, 10.504186], [1.348812, 1.88597, 13.558707], [1.348812, 1.88597, 16.613228], [1.348812, 1.88597, 19.667749], [1.561763, 9.936467, 13.558707], [1.561763, 9.936467, 16.613228], [1.561763, 9.936467, 19.667749], [4.310057, 1.056648, 12.031446], [4.310057, 1.056648, 15.085967], [4.310057, 1.056648, 18.140488], [-1.399482, 10.76579, 12.031446], [-1.399482, 10.76579, 15.085967], [-1.399482, 10.76579, 18.140488], [-1.399482, 10.76579, -0.0], [0.016731, 4.854571, 10.504186], [0.016731, 4.854571, 13.558707], [0.016731, 4.854571, 16.613228], [0.016731, 4.854571, 19.667749], [2.893845, 6.967866, 13.558707], [2.893845, 6.967866, 16.613228], [2.893845, 6.967866, 19.667749]]}, "structure_after_relaxing_A": {"symbols": ["O", "O", "O", "O", "O", "O", "O", "O", "O", "O", "O", "O", "O", "O", "O", "O", "O", "O", "O", "O", "O", "O", "O", "O", "O", "O", "O", "O", "O", "O", "O", "O", "O", "O", "O", "O", "O", "O", "O", "O", "O", "O", "In", "In", "In", "In", "Al", "Al", "Al", "Al", "Al", "Al", "Al", "Al", "Al", "Al", "Al", "Al", "Al", "Al", "Al", "Al", "Al", "Ga", "Ga", "Ga", "Ga", "Ga", "Ga", "Ga", "O", "O", "O", "O", "O", "O", "O", "O", "O", "O", "O", "O", "O", "O", "O", "O", "O", "O", "O", "O", "O", "O", "O", "O", "O", "O", "O", "O", "O", "O", "O", "O", "O", "O", "O", "O", "O", "O", "O", "O", "O", "O", "Ga", "Ga", "Ga", "Ga", "Ga", "Ga", "Ga", "Ga", "Ga", "Ga", "Ga", "Ga", "Ga", "Ga", "Ga", "Ga", "Ga", "Ga", "Ga", "Ga", "Ga", "Ga", "Ga", "Ga", "Ga", "Ga", "Ga", "Ga"], "cell": [[5.743, 0.0, 0.0], [-2.832424, 11.822437, 0.0], [0.0, 0.0, 21.195009]], "positions": [[0.112528, 1.779609, 0.054061], [0.121426, 1.734757, 3.019024], [0.130409, 1.702246, 6.002392], [0.097824, 1.774912, 8.946218], [2.689796, 1.831082, 3.021118], [2.687288, 1.820152, 6.002392], [2.713142, 1.852499, 8.953436], [0.093608, 5.911917, -0.046392], [0.132396, 6.010167, 2.990725], [0.13884, 6.031019, 6.002392], [0.100846, 5.985066, 9.036173], [2.880674, 6.113248, 3.015661], [2.88595, 6.128973, 6.002392], [2.861939, 6.109334, 8.988465], [0.187532, 9.815766, 0.039855], [0.145988, 9.827048, 3.007945], [0.145199, 9.82562, 6.002392], [0.137956, 9.805686, 9.006969], [2.714889, 9.940543, 3.018271], [2.712962, 9.940873, 6.002392], [2.711779, 9.937869, 8.984696], [4.241951, 0.011844, 1.512298], [4.229089, 0.012692, 4.501794], [4.226209, 0.002035, 7.493789], [1.462534, 3.711424, 1.483377], [1.436235, 3.706821, 4.501794], [1.4558, 3.717115, 7.520486], [1.517321, 3.814867, 10.617357], [4.347553, 3.891225, 1.470369], [4.357762, 3.91018, 4.501794], [4.351315, 3.923375, 7.52234], [-1.180855, 7.941161, 1.561993], [-1.152271, 7.953292, 4.501794], [-1.151931, 7.941807, 7.501153], [-1.208089, 7.910507, 10.465544], [1.323872, 8.074934, 1.5725], [1.322707, 8.097132, 4.501794], [1.317261, 8.085457, 7.497073], [-1.387959, 11.720219, 1.571308], [-1.391323, 11.657063, 4.501794], [-1.39136, 11.666218, 7.499457], [-1.3783, 11.695924, 10.450016], [2.977404, 4.01073, -0.065321], [2.95938, 4.000876, 2.992963], [2.949763, 3.999248, 6.002392], [2.980889, 4.010645, 9.06097], [0.00477, 7.899224, 3.018071], [-0.001944, 7.915882, 6.002392], [-0.011206, 7.879764, 9.002827], [1.289028, 1.749843, 1.536476], [1.277611, 1.702987, 4.501794], [1.291694, 1.724452, 7.479636], [1.519296, 9.985287, 1.5414], [1.529037, 9.999212, 4.501794], [1.527528, 9.987663, 7.495515], [1.524419, 9.965934, 10.473268], [4.277989, 0.976325, 0.033321], [4.272328, 0.958607, 3.010338], [4.270187, 0.948864, 6.002392], [4.272795, 0.952617, 8.977088], [-1.432138, 10.717737, 3.018756], [-1.432675, 10.725604, 6.002392], [-1.432569, 10.712959, 8.983136], [0.071013, 4.928713, 1.502176], [0.06874, 4.96871, 4.501794], [0.078619, 4.961338, 7.506044], [2.925526, 7.15869, 1.512835], [2.94219, 7.177803, 4.501794], [2.94093, 7.171034, 7.505322], [2.908245, 7.085688, 10.531344], [0.145291, 1.859794, 12.029405], [0.15529, 1.954686, 15.085967], [0.152315, 1.89685, 18.136837], [2.723717, 2.011876, 12.034391], [2.740696, 2.045046, 15.085967], [2.724617, 2.020782, 18.137202], [2.711354, 1.854256, 0.049567], [0.089545, 5.940512, 12.070752], [0.059764, 5.873215, 15.085967], [0.082512, 5.918831, 18.106988], [2.85696, 5.982838, 12.013754], [2.850812, 5.949222, 15.085967], [2.855951, 5.960577, 18.155618], [2.871066, 6.115298, 0.012836], [0.182846, 9.804807, 11.98732], [0.16988, 9.777391, 15.085967], [0.176826, 9.797589, 18.129382], [2.70426, 9.878833, 11.957896], [2.755286, 9.867751, 15.085967], [2.745599, 9.863856, 18.150437], [2.713612, 9.868102, 0.070741], [4.241006, -0.001122, 10.464445], [4.255833, 0.028274, 13.563863], [4.267024, 0.038003, 16.613228], [4.262202, 0.059903, 19.71874], [1.576518, 3.860177, 13.56331], [1.586092, 3.866172, 16.613228], [1.524877, 3.810345, 19.569454], [4.263843, 3.936081, 10.693906], [4.172901, 3.96737, 13.584636], [4.171498, 3.956533, 16.613228], [4.254848, 3.915056, 19.497529], [-1.268507, 7.897558, 13.556141], [-1.260922, 7.865904, 16.613228], [-1.243691, 7.929442, 19.660253], [1.326444, 8.055657, 10.453028], [1.327771, 7.974683, 13.555962], [1.324483, 7.956265, 16.613228], [1.319889, 8.000928, 19.663812], [-1.366904, 11.752767, 13.54341], [-1.356448, 11.784434, 16.613228], [-1.374143, 11.72748, 19.671106], [2.959095, 4.015016, 12.091747], [2.977976, 4.025248, 15.085967], [2.962332, 4.007277, 18.090876], [-0.062758, 7.849788, 12.029493], [-0.0674, 7.797189, 15.085967], [-0.057166, 7.83334, 18.12918], [-0.045198, 7.849675, -0.004907], [1.289174, 1.793733, 10.482912], [1.340221, 1.854411, 13.547464], [1.348812, 1.88597, 16.613228], [1.287929, 1.811001, 19.69313], [1.567893, 9.942688, 13.545999], [1.561763, 9.936467, 16.613228], [1.561906, 9.971167, 19.690123], [4.27786, 1.006767, 12.007773], [4.310057, 1.056648, 15.085967], [4.289791, 1.038915, 18.15563], [-1.426822, 10.738797, 12.0083], [-1.399482, 10.76579, 15.085967], [-1.407208, 10.754706, 18.127636], [-1.424668, 10.745216, 0.02481], [0.035686, 4.928707, 10.552407], [0.015317, 4.865995, 13.558539], [0.016731, 4.854571, 16.613228], [0.029711, 4.895934, 19.612669], [2.894839, 6.977374, 13.559593], [2.893845, 6.967866, 16.613228], [2.904953, 7.051413, 19.638949]]}}, "run_times": ["r²SCAN relaxation of a strained layer in the DFT code, 2 runs (20 atoms): 17 to 31 s each on 16 vCPUs (AMD EPYC).", "r²SCAN bands and permittivity of a strained layer in the DFT code, 2 runs (20 atoms): 106 to 119 s each on 16 vCPUs (AMD EPYC, Intel Xeon).", "r²SCAN, HSE06, dielectric-dependent hybrid and spin–orbit levels of a strained layer in the DFT code, 2 runs (20 atoms): 102 to 149 s each on 16 vCPUs (Intel Xeon).", "r²SCAN relaxation of the superlattice (140 atoms): 113 s on 16 vCPUs (AMD EPYC)."]}